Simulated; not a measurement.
{"formula": "Mg2Sn2As3P", "space_group": "C2", "property": "surface energy and band edges", "of": {"face": "(0 0 1)", "terminations": ["Mg, with As at 0.59 Å beneath it as cut", "As, with Mg at 0.74 Å beneath it as cut"]}, "method": {"name": "r²SCAN+rVV10 on a slab, with HSE06 for the band edges that are marked so", "program": "dft", "known_error": "We haven't tested such a face's values against measurement."}, "notes": ["The surface stress is rough: in our test on one face of a metal, it went from 0.8 to 1.9 N/m with the mesh and the thickness.", "The cut breaks 7.5 Mg–As (2.61 Å) and 2.5 Sn–As (2.61 Å) bonds per nm², for the two new faces together.", "The slab's two sides differ, so its energy and stress are their means, and any pair of numbers is in the order of the terminations.", "The slab is bare and stoichiometric. A learned potential (PET-OMat) chose its cut and starting positions, from which r²SCAN+rVV10 relaxed it, with its middle held. A reconstruction may have been missed.", "The values leave out spin–orbit coupling.", "The remaining notes are on the crystal's structure and ground state.", "The gap in r²SCAN+rVV10 is typically 20 to 30% too narrow, by our tests."], "caution": "Some of these results are doubtful; see the notes after them.", "values": {"mean_surface_energy_J_per_m2": 0.99, "ionisation_energy_eV": null, "electron_affinity_eV": null, "mean_tensile_surface_stress_averaged_over_directions_N_per_m": 1.8, "outer_atoms_move_out_from_slab_middle_A": [{"Mg": -0.72}, {"As": -0.22}]}, "structure": {"cell": {"a": 13.186, "b": 6.044, "c": 6.004, "beta": 116.86}, "sites": [["Mg", "4c", 0.121, 0, 0.8629], ["Sn", "4c", 0.1242, 0.5105, 0.3777], ["As", "2a", 0, 0.2578, 0], ["As", "4c", 0.2502, 0.2579, 0.7533], ["P", "2b", 0, 0.7493, 0.5]], "relaxed_in": "r²SCAN+rVV10", "starting_structure": "a calculated one from the Open Quantum Materials Database", "slab": {"atoms": 32, "thickness_A": 21.4, "surface_cell": {"a": 6.04, "b": 7.25, "gamma": 114.6}}}, "ground_state": {"method": "r²SCAN+rVV10", "program": "dft", "energy_above_hull_meV_per_atom": 2, "magnetic_order": "none"}, "notes_on_the_results": {"notes": ["Once relaxed, the slab seems to have an electric field inside, which tilts its levels from one face to the other. So its levels are unreliable, and aren't given as values.", "Relaxing forms new As–As bonds of 2.65 Å.", "It moves As atoms by up to 1.1 Å, so the values are of a face that has rearranged, and may no longer end as it was cut.", "The slab has no gap, because its faces have states of their own or charge passes between them. Moments or a larger reconstruction could open a gap and lower the energy.", "Another cut of this face gives 0.87 J/m², as the mean of its two sides.", "Another cut of this face gives 0.88 J/m²."]}, "run_times": {"this_property": ["The learned potential PET-OMat, first guess at the structure, which DFT may not use (8 atoms): 8 s on 4 vCPUs (Intel Xeon).", "The learned potential PET-OMat, screening and relaxations of candidate slabs, 4 runs (at most 128 atoms): from 46 s (1 face) to 2.6 min (15 faces) on 16 vCPUs, summing to 5.1 min.", "r²SCAN+rVV10 single point, 31 runs: from 7 s (16 atoms, 30 k-points) to 4.8 min (64 atoms, 40 k-points, cell with vacuum) on 16 vCPUs (Intel Xeon), summing to 44 min.", "r²SCAN+rVV10 single point, 8 runs: from 13 s (8 atoms, 63 k-points) to 2.2 min (48 atoms, 15 k-points, cell with vacuum) on 4 vCPUs (Intel Xeon), summing to 5.8 min.", "r²SCAN+rVV10 relaxation in a fixed cell (48 atoms, 6 k-points, cell with vacuum, 6 steps): 2.5 min on 4 vCPUs (Intel Xeon 6975P-C).", "r²SCAN+rVV10 relaxation in a fixed cell, 10 runs (cell with vacuum): from 57 s (24 atoms, 9 k-points, 10 steps) to 3.5 min (64 atoms, 8 k-points, 7 steps) on 16 vCPUs (Intel Xeon), summing to 16 min.", "r²SCAN+rVV10 single point with band energies, 4 runs (64 atoms, cell with vacuum): from 2.7 min (8 k-points, bands at 14 k-points) to 4.0 min (12 k-points, bands at 17 k-points) on 16 vCPUs (Intel Xeon), summing to 14 min.", "r²SCAN+rVV10 single point with band energies, 2 runs (8 atoms, bands at 1 k-point): 9 s (32 k-points) and 13 s (75 k-points) on 4 vCPUs (Intel Xeon).", "HSE06 single point with band energies (8 atoms, 75 k-points, bands at 3 k-points): 33 s on 16 vCPUs (AMD EPYC).", "HSE06 single point, 5 runs (cell with vacuum): from 1.7 min (48 atoms, 2 k-points) to 5.6 min (48 atoms, 6 k-points) on 16 vCPUs (Intel Xeon), summing to 18 min.", "Together these used 26 vCPU-hours.", "These runs were for 7 cuts of its faces together."]}}